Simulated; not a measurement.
{"formula": "Mg2Si5N8", "space_group": "Cc", "property": "surface energy and band edges", "of": {"face": "(1 1 -1)", "terminations": ["Si (out of MgSi2), with MgN (out of MgN2) at 0.18 Å and 2 N at 1.21 Å beneath it as cut", "half a plane of Mg2Si2N2, with Si at 0.36 Å beneath it as cut"]}, "method": {"name": "r²SCAN on a slab", "program": "dft"}, "notes": ["The cut isn't flat, but goes round some atoms.", "The cut breaks 8.2 Si–N (1.72 to 1.78 Å) and 5.5 Mg–N (2.08 to 2.11 Å) bonds per nm², for the two new faces together.", "The slab's two sides differ, so its energy and stress are their means, and any pair of numbers is in the order of the terminations.", "The slab is bare and stoichiometric. A learned potential (PET-OMat) chose its cut.", "The remaining notes are on the crystal's structure and ground state.", "The gap in r²SCAN is typically 20 to 30% too narrow, by our tests."], "caution": "Some of these results are doubtful; see the notes after them.", "values": {"mean_surface_energy_J_per_m2": null, "ionisation_energy_eV": null, "electron_affinity_eV": null}, "structure": {"cell": {"a": 14.104, "b": 5.356, "c": 9.542, "beta": 110.98}, "sites": [["Mg", "4a", 0, 0.2368, 0], ["Mg", "4a", 0.0514, 0.2595, 0.6291], ["Si", "4a", 0.0288, 0.2249, 0.3183], ["Si", "4a", 0.2192, 0.0047, 0.0171], ["Si", "4a", 0.2253, 0.3119, 0.271], ["Si", "4a", 0.3319, 0.1856, 0.823], ["Si", "4a", 0.3348, 0.4938, 0.5812], ["N", "4a", 0.0937, 0.0455, 0.4749], ["N", "4a", 0.1007, 0.3964, 0.2335], ["N", "4a", 0.2461, 0.0152, 0.3549], ["N", "4a", 0.2585, 0.2783, 0.1142], ["N", "4a", 0.2898, 0.2257, 0.6319], ["N", "4a", 0.3165, 0.4858, 0.891], ["N", "4a", 0.4561, 0.0886, 0.8958], ["N", "4a", 0.4628, 0.4819, 0.6742]], "relaxed_in": "r²SCAN", "starting_structure": "a calculated one from the Open Quantum Materials Database", "slab": {"atoms": 150, "thickness_A": 23.0, "surface_cell": {"a": 7.54, "b": 9.99, "gamma": 75.8}}}, "ground_state": {"method": "r²SCAN", "program": "dft", "energy_above_hull_meV_per_atom": 56, "magnetic_order": "none"}, "notes_on_the_results": {"notes": ["As cut, the slab has an electric field inside, from a polar cut or from charge that passes between its sides, and it wasn't relaxed. Another termination of this face needn't have one. Such a field tilts a slab's levels, and makes its energy depend on its thickness. So its figures are unreliable, and none is given as a value."], "on_the_method": {"known_error": "None applies, since it gives no value."}}, "run_times": {"this_property": ["The learned potential PET-OMat, first guess at the structure, which DFT may not use (30 atoms): 23 s on 4 vCPUs (AMD EPYC).", "The learned potential PET-OMat, screening and relaxations of candidate slabs, 5 runs: from 4.1 min (at most 128 atoms, 1 face) to 10 min (at most 128 atoms, 12 faces) on 16 vCPUs, summing to 30 min.", "r²SCAN single point, 15 runs: from 11 s (30 atoms, 54 k-points) to 9.3 min (150 atoms, 48 k-points, cell with vacuum) on 16 vCPUs (AMD EPYC), summing to 38 min.", "r²SCAN single point, 2 runs (30 atoms): 24 s (36 k-points) and 29 s (48 k-points) on 4 vCPUs (AMD EPYC).", "r²SCAN single point, 2 runs: 20 s (30 atoms, 45 k-points) and 1.9 min (90 atoms, 9 k-points, cell with vacuum) on 4 vCPUs (Intel Xeon 6975P-C).", "r²SCAN single point, 2 runs (30 atoms): 2.4 min (704 k-points) and 2.8 min (720 k-points) on 16 vCPUs.", "r²SCAN relaxation in a fixed cell (90 atoms, 6 k-points, cell with vacuum, 6 steps): 53 s on 16 vCPUs (AMD EPYC).", "r²SCAN relaxation in a fixed cell, 4 runs (cell with vacuum): from 28 s (60 atoms, 9 k-points, 6 steps) to 2.4 min (90 atoms, 35 k-points, 6 steps) on 16 vCPUs (AMD EPYC), summing to 5.4 min.", "r²SCAN single point with band energies (150 atoms, 9 k-points, bands at 17 k-points, cell with vacuum): 2.7 min on 16 vCPUs (AMD EPYC).", "r²SCAN single point with band energies, 2 runs (30 atoms, bands at 1 k-point): 15 s (20 k-points) and 18 s (30 k-points) on 4 vCPUs (AMD EPYC).", "HSE06 single point with band energies (30 atoms, 20 k-points, bands at 3 k-points): 30 s on 16 vCPUs (AMD EPYC).", "HSE06 single point (60 atoms, 12 k-points, cell with vacuum): 1.8 min on 16 vCPUs (AMD EPYC).", "Together these used 23 vCPU-hours.", "These runs were for 5 cuts of its faces together."]}}